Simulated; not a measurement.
{"molecule": "LaBr3", "what": "How lanthanum tribromide ionises, takes up an electron and breaks into ions, in the gas", "formula": "Br3La", "about": "Each species is calculated as one molecule in vacuum, in its lowest form found. Molecules are chosen to fill series, and some have never been made.", "series": ["The ions of MBr3, in the gas", "The ions of LaX3, in the gas", "The ions of LaCp₃₋ₙBrₙ, in the gas", "The ions of LaCl₃₋ₙBrₙ, in the gas", "The ions of LaBrₙ, in the gas", "The ions of LaBr₃₋ₙ(NH2)ₙ, in the gas", "Ions by the loss of Br from MBr3, in the gas", "Ions by the loss of X from LaX3, in the gas", "Ions by the loss of Br from LaBrₙ, in the gas"], "method": {"program": "PySCF 2.15.1, with density fitting. Our own code converges most of its orbitals, by direct minimisation, moves the atoms, and does some of its sums in a faster order.", "structures": "Relaxed in ωB97X-D3(BJ) and def2-TZVP (def2-SVP on C and H past 12 atoms), with core potentials beyond Kr, and with diffuse s and p functions for an anion. Differences of its forces gave the harmonic vibrations. Hirshfeld's charges and spins rest on spherical, spin-restricted Hartree–Fock atoms in their ground configurations, with fractional fillings.", "search": "A neutral's shapes, conformers and spins were searched with the learned potential OrbMol-v2, and then with DFT. Each ion was relaxed in its likely spins, first in def2-SVP, from the neutral's structure, from forms that the potential proposed and, with up to 8 atoms, from stretched and bent ones. It's the lowest form that any start reached, even if its bonds changed. Other isomers weren't searched for, and may lie lower.", "energies": "Differences of single points on those structures, with all electrons and scalar relativity (X2C), in x2c-TZVPPall with diffuse s, p and d functions (on H, x2c-TZVPall with a diffuse s). Each electronic state is the lowest found in ωB97X-D3(BJ), and the other methods start from it. Open shells are unrestricted, and so is a singlet where that was found to lower it. The main method is ωB97M-V, whose VV10 term is added after convergence, and B2GP-PLYP is a double hybrid. Each species has the spin that is lowest in ωB97M-V, unless all three other functionals put another lower. PBE0, and r²SCAN more so, tend to spread a hole or an extra electron too widely, which makes such ions too stable. An anion counts only if it holds its electron, in ωB97M-V and at its own structure, since the energy of one that doesn't depends on the basis.", "CCSD(T)": "On BHandHLYP's determinant of the same state, in x2c-QZVPPall with diffuse s to f functions (on H, x2c-TZVPPall with diffuse s and p). The empty orbitals are cut to the natural ones with fillings over about 10⁻⁴, and MP2 adds the rest. The valence is correlated, with the outer core of groups 1 to 12 and the filled d shell of groups 13 and 14. It isn't extrapolated to a complete basis.", "shared_terms": "Every method's value includes the same spin–orbit shift, from two-component X2C with Boettger's screening, in a split-valence basis, with 30% exact and 70% non-collinear Slater exchange, whose spin part is scaled where a transition metal's spin would otherwise change. In tests that scaling itself lowered a state by up to 0.14 eV (2% of an ionisation energy), and which states had it isn't recorded. The shift can also miss much of a degenerate level's lowering, which matters most in small radicals of heavy metals. Adiabatic values and thresholds are for 0 K, with the same unscaled zero-point energies. Vertical ones have none. An affinity is positive where the anion lies below the neutral.", "neutrals_whose_search_was_refined_in_PBE0-D3(BJ)_in_dft": ["LaBr3", "LaBr2"]}, "checks_against_measurements": ["On 24 measured vertical ionisation energies of transition metals' compounds (d⁰ and d¹⁰ halides and oxides, metallocenes and two carbonyls), ωB97M-V is off by a mean of 0.22 eV (2.3%), which passes the limit of 5% that was set beforehand, as do its trends. Its mean signed error is -0.7%, and its largest is 0.64 eV. Its differences between related molecules are 32% off, and 27 of the 30 that are clearly not zero have the right sign. The other methods' mean errors are PBE0-D3(BJ) 3.5% on 24, r²SCAN-D4 4.2% on 24, B2GP-PLYP-D3(BJ) 4.2% on 24, CCSD(T) 1.6% on 16.", "On 23 measured adiabatic ionisation energies of transition metals' compounds (small oxides, carbonyls, Cp compounds and three monofluorides), ωB97M-V is off by a mean of 0.22 eV (2.9%), which passes the limit of 5% that was set beforehand, as do its trends. It had no case like this one, so this counts as unchecked.", "On 36 measured adiabatic electron affinities of transition metals' compounds (mostly oxides and carbonyls, with only two halides), ωB97M-V is off by a mean of 0.20 eV (9.8%), which passes the limit of 12% that was set beforehand, as do its trends. It had no case like this one, so this counts as unchecked.", "On 14 measured vertical detachment energies (two thirds of them of metal halides' closed-shell anions), ωB97M-V is off by a mean of 0.13 eV (2.7%), but that is too few to judge. It gave no value for 1 more. Its mean signed error is -2.0%, and its largest is 0.22 eV. Its differences between related molecules are 17% off, and 5 of the 5 that are clearly not zero have the right sign. The other methods' mean errors are PBE0-D3(BJ) 11.1% on 14, r²SCAN-D4 15.0% on 14, B2GP-PLYP-D3(BJ) 5.4% on 14, CCSD(T) 1.2% on 14.", "On 16 measured thresholds of dissociative ionisation (of halomethanes, three hydrides and three carbonyls), ωB97M-V is off by a mean of 0.25 eV (2.1%), which passes the limit of 3% that was set beforehand, as do its trends. It had no case like this one, so this counts as unchecked.", "Vertical affinities and the other thresholds have no check of their own."], "check_of_the_search": "120 of these molecules, of up to 25 atoms, were drawn at random and calculated again from other starts, with twice the search. Of 63 main-group ones, 59 kept their ionisation energies and adiabatic affinity within 0.05 eV (about 0.5% of an ionisation energy), and in 1 a value changed by over 0.2 eV or only one search found the ion. Of 57 with a transition metal, 54 kept their ionisation energies and adiabatic affinity within 0.05 eV (about 0.5% of an ionisation energy), and in none a value changed by over 0.2 eV or only one search found the ion.", "check_in_a_second_code": "Psi4 1.11 repeated ωB97M-V's single points for 56 small molecules drawn at random, from its own first guess and with no search for the electronic state. Of 99 adiabatic ionisation energies and affinities, 88 agree within 0.02 eV (about 0.2% of an ionisation energy, or 1% of an affinity), and 9 differ by over 0.1 eV. In 8 of those Psi4's total energies are the higher, as they would be if it stopped in a higher state. The median difference is 0.3 meV. ", "ionisation": {"vertical_ionisation_energy": {"eV": {"ωB97M-V": 10.49, "PBE0-D3(BJ)": 9.96, "r²SCAN-D4": 9.69, "B2GP-PLYP-D3(BJ)": 10.43, "CCSD(T)": 10.52}, "agreement": "They agree on its sign, and span 0.83 eV (8% of ωB97M-V's).", "of_which_eV": {"spin–orbit": -0.13}}, "adiabatic_ionisation_energy": {"eV": {"ωB97M-V": 9.47, "PBE0-D3(BJ)": 9.31, "r²SCAN-D4": 9.28, "B2GP-PLYP-D3(BJ)": 9.44, "CCSD(T)": 9.55}, "agreement": "They agree on its sign, and span 0.27 eV (3% of ωB97M-V's).", "of_which_eV": {"zero-point": 0.01, "spin–orbit": -0.01}}, "the_ion's_relaxation_from_the_neutral's_structure_in_ωB97M-V_eV": -1.14, "the_orbital_that_is_emptied_in_ωB97M-V": {"percent_on": {"Br 4p": 97}, "rms_radius_Å": 2.2, "without_that_electron_it_is_a": "doublet"}}, "attachment": {"vertical_electron_affinity": {"eV": {"ωB97M-V": 1.43, "PBE0-D3(BJ)": 1.54, "r²SCAN-D4": 1.57, "B2GP-PLYP-D3(BJ)": 1.52, "CCSD(T)": 1.56}, "agreement": "They agree on its sign, and span 0.14 eV (10% of ωB97M-V's).", "of_which_eV": {"spin–orbit": 0.0}}, "adiabatic_electron_affinity": {"eV": {"ωB97M-V": 1.57, "PBE0-D3(BJ)": 1.65, "r²SCAN-D4": 1.7, "B2GP-PLYP-D3(BJ)": 1.65, "CCSD(T)": 1.71}, "agreement": "They agree on its sign, and span 0.14 eV (9% of ωB97M-V's).", "of_which_eV": {"zero-point": 0.01, "spin–orbit": -0.01}}, "anion's_vertical_detachment_energy": {"eV": {"ωB97M-V": 1.65, "PBE0-D3(BJ)": 1.75, "r²SCAN-D4": 1.78, "B2GP-PLYP-D3(BJ)": 1.73, "CCSD(T)": 1.77}, "agreement": "They agree on its sign, and span 0.13 eV (8% of ωB97M-V's).", "of_which_eV": {"spin–orbit": 0.0}}, "the_ion's_relaxation_from_the_neutral's_structure_in_ωB97M-V_eV": -0.14, "the_extra_electron's_orbital_in_the_relaxed_anion_in_ωB97M-V": {"percent_on": {"La 5d": 56, "La 6s": 39, "beyond the free atoms' filled and partly filled shells": 5}, "rms_radius_Å": 2.2, "without_that_electron_it_is_a": "singlet"}}, "breaking": {"a_threshold_is": "The least energy that an electron has to bring, for two parts at rest in their lowest forms. An ion can appear later than that, since no barrier or rate of breaking is calculated, and attachment happens only at the molecule's resonances, which aren't calculated either. A negative threshold means that the step gives out energy. To break a bond into neutrals or an ion pair, an electron usually has to excite the molecule first, which can take several eV more than the energy given. Only the breaks that are listed were calculated, and another, such as one within a ligand or the loss of H2 or HX, may need less.", "breaks": [{"parts": [{"species": "LaBr2", "name": "lanthanum dibromide", "spins": {"LaBr2": "doublet", "LaBr2⁺": "singlet", "LaBr2⁻": "singlet"}, "in_ωB97M-V_eV": {"adiabatic ionisation energy": 5.88, "adiabatic electron affinity": 1.41}}, {"species": "Br", "name": "bromine atom", "spins": {"Br": "doublet", "Br⁺": "triplet", "Br⁻": "singlet"}, "in_ωB97M-V_eV": {"adiabatic ionisation energy": 11.71, "adiabatic electron affinity": 3.23}}], "thresholds": [{"bond dissociation energy at 0 K": "LaBr3 → LaBr2 + Br", "eV": {"ωB97M-V": 4.69, "PBE0-D3(BJ)": 4.63, "r²SCAN-D4": 4.67, "B2GP-PLYP-D3(BJ)": 4.63, "CCSD(T)": 4.65}, "agreement": "They agree on its sign, and span 0.06 eV (1% of ωB97M-V's).", "of_which_eV": {"zero-point": -0.02, "spin–orbit": -0.14}}, {"dissociative ionisation": "e⁻ + LaBr3 → LaBr2⁺ + Br + 2 e⁻", "eV": {"ωB97M-V": 10.58, "PBE0-D3(BJ)": 10.57, "r²SCAN-D4": 10.61, "B2GP-PLYP-D3(BJ)": 10.57, "CCSD(T)": 10.61}, "agreement": "They agree on its sign, and span 0.04 eV (0% of ωB97M-V's).", "of_which_eV": {"zero-point": -0.01, "spin–orbit": -0.14}, "dissociation_energy_of_LaBr3⁺_into_these_in_ωB97M-V_eV": 1.1}, {"dissociative ionisation": "e⁻ + LaBr3 → LaBr2 + Br⁺ + 2 e⁻", "eV": {"ωB97M-V": 16.4, "PBE0-D3(BJ)": 16.38, "r²SCAN-D4": 16.48, "B2GP-PLYP-D3(BJ)": 16.3, "CCSD(T)": 16.33}, "agreement": "They agree on its sign, and span 0.18 eV (1% of ωB97M-V's).", "of_which_eV": {"zero-point": -0.02, "spin–orbit": -0.19}, "dissociation_energy_of_LaBr3⁺_into_these_in_ωB97M-V_eV": 6.93}, {"dissociative attachment": "e⁻ + LaBr3 → LaBr2⁻ + Br", "eV": {"ωB97M-V": 3.28, "PBE0-D3(BJ)": 3.42, "r²SCAN-D4": 3.36, "B2GP-PLYP-D3(BJ)": 3.26, "CCSD(T)": 3.09}, "agreement": "They agree on its sign, and span 0.33 eV (10% of ωB97M-V's).", "of_which_eV": {"zero-point": -0.02, "spin–orbit": -0.15}, "dissociation_energy_of_LaBr3⁻_into_these_in_ωB97M-V_eV": 4.86}, {"dissociative attachment": "e⁻ + LaBr3 → LaBr2 + Br⁻", "eV": {"ωB97M-V": 1.46, "PBE0-D3(BJ)": 1.37, "r²SCAN-D4": 1.34, "B2GP-PLYP-D3(BJ)": 1.39, "CCSD(T)": 1.39}, "agreement": "They agree on its sign, and span 0.12 eV (8% of ωB97M-V's).", "of_which_eV": {"zero-point": -0.02, "spin–orbit": 0.02}, "dissociation_energy_of_LaBr3⁻_into_these_in_ωB97M-V_eV": 3.04}, {"ion pair": "e⁻ + LaBr3 → LaBr2⁺ + Br⁻ + e⁻", "eV": {"ωB97M-V": 7.35, "PBE0-D3(BJ)": 7.31, "r²SCAN-D4": 7.28, "B2GP-PLYP-D3(BJ)": 7.34, "CCSD(T)": 7.35}, "agreement": "They agree on its sign, and span 0.07 eV (1% of ωB97M-V's).", "of_which_eV": {"zero-point": -0.01, "spin–orbit": 0.02}}]}], "notes": ["In ωB97M-V the lowest dissociative ionisation here is e⁻ + LaBr3 → LaBr2⁺ + Br + 2 e⁻, at 10.58 eV. It's the lowest in the other methods too.", "In ωB97M-V the lowest dissociative attachment here is e⁻ + LaBr3 → LaBr2 + Br⁻, at 1.46 eV. It's the lowest in the other methods too."]}, "structures": [{"species": "LaBr3", "spin": "singlet", "in_ωB97X-D3(BJ)": {"parts": [{"part": "La", "count": 1, "Hirshfeld_charge_e": 0.88}, {"part": "Br", "count": 3, "distances_Å": {"La–Br": 2.73}, "Hirshfeld_charge_e": -0.29}], "angles_degrees": {"Br–La–Br": [119, 120]}, "zero_point_energy_eV": 0.051, "harmonic_wavenumbers_cm⁻¹": "9 44 47 206 261 261", "atoms_Å": "La 0.000 0.000 0.000; Br 0.607 1.445 -2.235; Br 2.003 -0.705 1.715; Br -2.411 -1.271 0.149"}}, {"species": "LaBr3⁺", "spin": "doublet", "⟨S²⟩_in_ωB97M-V": 0.76, "starts_relaxed": {"by the learned potential": 18, "by DFT": 7}, "in_ωB97X-D3(BJ)": {"parts": [{"part": "La", "count": 1, "Hirshfeld_charge_e": 1.09, "Hirshfeld_spin": 0.01}, {"part": "Br", "count": 2, "distances_Å": {"La–Br": 2.786}, "Hirshfeld_charge_e": 0.03, "Hirshfeld_spin": 0.5}, {"part": "Br", "count": 1, "distances_Å": {"La–Br": 2.635}, "Hirshfeld_charge_e": -0.15, "Hirshfeld_spin": 0.0}], "angles_degrees": {"Br–La–Br": [62, 109]}, "zero_point_energy_eV": 0.057, "harmonic_wavenumbers_cm⁻¹": "33 41 145 172 244 283", "atoms_Å": "La 0.000 0.000 0.000; Br 1.785 0.357 -2.109; Br 2.595 -0.976 0.287; Br -1.618 -1.994 -0.587"}}, {"species": "LaBr3⁻", "spin": "doublet", "⟨S²⟩_in_ωB97M-V": 0.75, "starts_relaxed": {"by the learned potential": 18, "by DFT": 7}, "in_ωB97X-D3(BJ)": {"parts": [{"part": "La", "count": 1, "Hirshfeld_charge_e": 0.24, "Hirshfeld_spin": 0.94}, {"part": "Br", "count": 3, "distances_Å": {"La–Br": 2.817}, "Hirshfeld_charge_e": -0.41, "Hirshfeld_spin": 0.02}], "angles_degrees": {"Br–La–Br": [119, 120]}, "zero_point_energy_eV": 0.043, "harmonic_wavenumbers_cm⁻¹": "6 37 43 170 216 217", "atoms_Å": "La 0.000 0.000 0.000; Br 0.600 1.519 -2.295; Br 2.065 -0.699 1.784; Br -2.487 -1.310 0.169"}}], "run_times": ["ωB97X-D3(BJ) relaxations of a neutral species, with its vibrations, and its single points in four functionals and with spin–orbit coupling, and its ions at that structure, its Hartree–Fock orbitals and its dipole in small fields, in PySCF (4 atoms): 741 s on 8 vCPUs (AMD EPYC).", "CCSD(T) in a quadruple-zeta basis, in PySCF, 9 runs (3 to 4 atoms): 62 to 1,083 s each on 8 vCPUs (AMD EPYC, Intel Xeon).", "search over the ions' shapes, conformers and spins, with the learned potential OrbMol-v2, 2 runs (3 to 4 atoms): 14 to 26 s each on 4 vCPUs (AMD EPYC).", "ωB97X-D3(BJ) relaxations of a cation, with its vibrations, and its single points in four functionals and with spin–orbit coupling, in PySCF (4 atoms): 999 s on 8 vCPUs (AMD EPYC).", "ωB97X-D3(BJ) relaxations of an anion, with its vibrations, and its single points in four functionals and with spin–orbit coupling, in PySCF (4 atoms): 932 s on 8 vCPUs (AMD EPYC).", "ωB97X-D3(BJ) relaxations of a neutral species, with its vibrations, and its single points in four functionals and with spin–orbit coupling, and its ions at that structure, its Hartree–Fock orbitals and its dipole in small fields, in PySCF, 2 runs (1 to 3 atoms): 18 to 777 s each on 4 vCPUs (AMD EPYC).", "ωB97X-D3(BJ) relaxations of a cation, with its vibrations, and its single points in four functionals and with spin–orbit coupling, in PySCF, 2 runs (1 to 3 atoms): 17 to 313 s each on 4 vCPUs (AMD EPYC, Intel Xeon).", "ωB97X-D3(BJ) relaxations of an anion, with its vibrations, and its single points in four functionals and with spin–orbit coupling, in PySCF, 2 runs (1 to 3 atoms): 22 to 914 s each on 4 vCPUs (AMD EPYC, Intel Xeon).", "CCSD(T) in a quadruple-zeta basis, in PySCF, 3 runs (1 atoms): 13 to 16 s each on 4 vCPUs (AMD EPYC)."]}